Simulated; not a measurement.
{"formula": "Zr5Pb3", "space_group": "P6_3/mcm", "property": "relaxed structure and ground state", "method": {"name": "r²SCAN+D4", "program": "dft", "in_general": "The crystal is relaxed with density functional theory in a plane-wave PAW code, using r²SCAN+D4, with spin. That is r²SCAN, a meta-GGA functional, with the D4 correction for dispersion forces. DFT starts from a learned potential's guess (PET-MAD or PET-OMat) where that lies near the starting structure, and from the starting structure too where the guess goes far. A few collinear magnetic orders are tried wherever a moment survives, and the relaxation keeps the starting symmetry unless such an order lowers it. All this is at 0 K, for perfectly ordered crystals, without zero-point energy, spin–orbit coupling or a Hubbard U. D4 adds an attraction between pairs of atoms, whose strength goes by their elements, their numbers of neighbours and their estimated charges, and a term for triples. For many elements the pairs' strength can change abruptly with the number of neighbours, which put steps of up to 40 meV per atom in the energies of their measured crystals as we scaled the cells. Such steps turned up with Be, Na, Mg, K, Ca, Cr, Mn, Fe, Co, Ni, Rb, Sr, Tc, Ru, Pd, In, Sn, Cs, Ba, Eu, Re, Os, Tl and Pb, though seldom with some of them. Smaller ones, of up to about 7 meV per atom, also turned up with some of the other elements, most often Mo and W."}, "notes": ["The dispersion term of r²SCAN+D4 can change abruptly with an atom's number of neighbours. As we scaled measured crystals' cells, this put steps of up to 13 meV per atom in the energies of some with Pb. We didn't check this crystal or its elements' references for such a step. One could make its cell and energy wrong."], "structure": {"cell": {"a": 8.611, "c": 5.85}, "sites": [["Zr", "4d", "1/3", "2/3", 0], ["Zr", "6g", 0.2474, 0, 0.25], ["Pb", "6g", 0.6097, 0, 0.25]], "relaxed_in": "r²SCAN+D4", "starting_structure": "a measured one from the Crystallography Open Database", "before_relaxation": {"space_group": "P6_3/mcm", "cell": {"a": 8.529, "c": 5.852}, "sites": [["Zr", "4d", "1/3", "2/3", 0], ["Zr", "6g", 0.25, 0, 0.25], ["Pb", "6g", 0.61, 0, 0.25]]}}, "values": {"volume_Å3_per_atom": 23.48, "density_g_per_cm3": 9.53, "formation_energy_eV_per_atom": -0.382, "band_gap_eV": 0.0, "magnetic_order": "none"}, "measured": ["Measured at an unlisted temperature: a = 8.529 Å and c = 5.852 Å (Monatshefte für Chemie 84, 169, 1953; COD 1522609). The relaxed volume is 1.9% larger. In the measured cell, the relaxed fractional coordinates put every atom within 0.03 Å of its measured place."], "notes_on_the_results": {"notes": ["Relaxed Zr₅Pb₃: space group P6_3/mcm, 16 atoms in the primitive cell, 23.48 Å³ per atom, 9.53 g/cm³", "Neighbours: Zr1 has 8 Zr (2 at 2.93 and 6 at 3.61 Å) and 6 Pb at 3.03 Å. Zr2 has 5 Pb (2 at 2.94, 1 at 3.12 and 2 at 3.17 Å) and 10 Zr (4 at 3.61, 4 at 3.62 and 2 at 3.69 Å). Pb has 9 Zr at 2.94 to 3.17 Å and 2 Pb at 3.48 Å.", "Formation energy: −0.382 eV per atom, from ω-Zr (space group P6/mmm; r²SCAN+D4 puts this form 13 meV per atom lower than hcp Zr) and fcc Pb (space group Fm-3m).", "Magnetism: no moments. No lower state came from starting with parallel or opposed spins.", "Band gap (r²SCAN+D4): none, so it is a metal. The density of states at the Fermi level, averaged over about 0.1 eV, is 0.55 per eV per atom."]}, "run_times": {"this_calculation": ["r²SCAN+D4 single point, 9 runs (16 atoms): from 13 s (96 k-points, light settings) to 67 s (96 k-points, spin-polarised, light settings) on 4 vCPUs (Intel Xeon), summing to 4.9 min.", "r²SCAN+D4 single point, 3 runs (16 atoms, 96 k-points, spin-polarised, light settings): 18 to 23 s each on 16 vCPUs (AMD EPYC), summing to 63 s.", "r²SCAN+D4 relaxation (16 atoms, 175 k-points, 5 steps): 14 s on 16 vCPUs (AMD EPYC).", "r²SCAN+D4 single point with band energies (16 atoms, 175 k-points, bands at 78 k-points): 20 s on 16 vCPUs (AMD EPYC).", "Together these used 45 vCPU-minutes."]}}